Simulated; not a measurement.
{"formula": "Zn2NiMn3O8", "space_group": "C2/m", "property": "orbital make-up of the electronic states", "method": {"name": "r²SCAN+U (U = 2.4 eV on Ni and 1.7 eV on Mn), with Löwdin's projections of the states", "program": "our DFT code", "known_error": "In our tests on eleven compounds of Cr to Ni, VASP's U, which acts on other orbitals than our DFT code's, gave the d states 1 to 9 points more of the valence edge, in one made the lowest empty state another band's, and moved the d states' centre up by up to 0.4 eV and the anion's p down by up to 0.6 in the five where those were compared, while another choice of orbitals often changes a share by 10 to 60% of itself."}, "notes": ["Our DFT code projects the states on free atoms' orbitals, made orthogonal by Löwdin's method, and our own script averages over energy, so counts and shares are approximate.", "A shell's centre is the mean energy of the middle 80% of its filled states, over all its element's atoms, and its marks are the means around their 10% and 90% points. Its count includes its share of the bonds, so a formally empty shell has one too.", "What a shell has below the lowest energy that is counted, as in the 2s bands of N, O and F, is left out, so its count can be short.", "In our tests against measurement (in arXiv:1505.05245 and arXiv:2007.11150), r²SCAN put the d states of Zn and Cd 1.6 to 3.2 eV too high.", "Energies are from the valence-band top, and states are counted down to −12 eV, or −17 for Zn 3d. A shell may have gaps between its marks, so its centre is a mean and needn't be a level. Weight in a distant band can pull a mark far out, and the centre too.", "The U lowers the filled states of the shell that it acts on and raises the empty ones, so these figures depend on its size.", "The shares of the highest filled and the lowest empty state are means over any states that are degenerate with them. Those within 0.3 eV can differ, since a flatter band nearby can outweigh that state.", "The rest of the states lies in shells that aren't named, such as most elements' outer s, or in no orbital, as between the atoms. Most metals' empty p shells aren't projected on, so their neighbours' counts and shares take in part of that weight.", "The remaining notes are on the crystal's structure and ground state.", "In our tests on oxides, the gap in r²SCAN with a U missed measured ones by 0.5 eV on average, and was about as often too wide as too narrow.", "r²SCAN+U can choose the wrong magnetic order, or give one to a crystal that really has none."], "caution": "The crystal's structure or ground state is in some doubt; see the notes after the results.", "structure": {"cell": {"a": 10.063, "b": 5.954, "c": 5.962, "beta": 124.95}, "sites": [["Zn", "4i", 0.3748, 0, 0.6017], ["Ni", "2a", 0, 0, 0], ["Mn", "2c", 0, 0, 0.5], ["Mn", "4e", 0.25, 0.25, 0], ["O", "4i", 0.2305, 0, 0.7182], ["O", "4i", 0.2453, 0, 0.1994], ["O", "8j", 0.0128, 0.2247, 0.7458]], "relaxed_in": "r²SCAN+U (U = 2.4 eV on Ni and 1.7 eV on Mn)", "starting_structure": "a guess, made by putting other elements into another crystal's structure, and relaxing or resizing it with learned potentials"}, "values": {"filled_shells": {"Zn 3d": {"electrons_per_atom": 9.9, "centre_eV": -6.01, "lower_mark_eV": -7.1, "upper_mark_eV": -3.9}, "Ni 3d": {"electrons_per_atom": 8.2, "centre_eV": -3.67, "lower_mark_eV": -6.5, "upper_mark_eV": -2.0}, "Mn 3d": {"electrons_per_atom": 4.9, "centre_eV": -4.72, "lower_mark_eV": -7.2, "upper_mark_eV": -2.1}, "O 2p": {"electrons_per_atom": 5.2, "centre_eV": -4.53, "lower_mark_eV": -7.1, "upper_mark_eV": -2.1}}, "shares_within_0.3_eV_of_the_valence_band_top_percent": {"O 2p": 58, "Mn 3d": 36, "Ni 3d": 2, "Zn 3d": 1, "the rest": 3}, "shares_within_0.3_eV_of_the_conduction_band_bottom_percent": {"Mn 3d": 52, "O 2p": 33, "Zn 3d": 1, "the rest": 14}, "shares_of_the_highest_filled_state_percent": {"O 2p": 62, "Mn 3d": 34, "Ni 3d": 2, "Zn 3d": 1, "the rest": 1}, "shares_of_the_lowest_empty_state_percent": {"Mn 3d": 53, "O 2p": 32, "Zn 3d": 1, "the rest": 15}, "other_spins_edge_below_the_valence_band_top_eV": 1.11, "other_spins_edge_above_the_conduction_band_bottom_eV": 1.24, "top_and_bottom_have_opposite_spins": false}, "ground_state": {"method": "r²SCAN+U", "program": "our DFT code", "energy_above_hull_meV_per_atom": 15, "magnetic_order": "ferrimagnetic"}, "notes_on_the_results": {"notes": ["The remaining notes are on the crystal's structure and ground state.", "The electrons with a U may settle in several states, and this is the lowest that a search found in this cell."]}, "run_times": {"this_property": ["Our DFT code, r²SCAN+U single point with density of states (14 atoms, 7×7×7 k-mesh, 13×13×13 k-mesh for the density of states, spin-polarised): 1.9 min on 16 vCPUs (AMD EPYC)."]}}